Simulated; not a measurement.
{"property": "capture of carriers at a defect's level", "host": "wurtzite GaN", "formula": "GaN", "space_group": "P6_3mc", "defect": "Fe on a site of Ga next to Sn on a site of Ga", "symbol": "Fe_Ga–Sn_Ga", "level": "(+1/0)", "series": ["Capture at the levels of Fe_Ga–Sn_Ga in wurtzite GaN", "Capture at the (+1/0) level of Fe_Ga in wurtzite GaN, alone and with a neighbouring defect", "Capture at the (+1/0) level of Sn_Ga in wurtzite GaN, alone and with a neighbouring defect"], "method": "Every value is calculated by DFT, and not measured, in our plane-wave PAW DFT code. Each is under its method's name: the screened hybrid HSE06; DD-r²SCAN, which is r²SCAN with a share of 1/ε∞ = 0.184 of unscreened exact exchange; the middle-range hybrid HISS; or plain r²SCAN, whose gap is too narrow. The cell has 156 sites, on r²SCAN's lattice, with one mean-value k-point and smooth cutoffs centred on 480 eV (HSE06 and HISS) and 510 eV (DD-r²SCAN and r²SCAN). Each charge's start came from a search of many sites, shapes and spins in r²SCAN and HSE06, on an earlier build. HSE06 relaxed those starts. To find two states that a downhill path joins, one charge's structure is then given the other charge and relaxed. Each method relaxed both states at those spins, and followed each along the line through the minima, with closed shells kept unpolarised. Lower electronic states were searched for at both minima's structures, and not at the other points. The points take a looser SCF tolerance than the default, which moved a test's energy by under 0.2 meV. Where the carrier leaves its orbital on the defect, the difference of the two curves is extended as a straight line. Levels have Kumagai and Oba's correction (Phys. Rev. B 89, 195205), and count from that method's own band edges. The ions beyond the cell are added, as a second vibration that a point charge displaces, to the relaxation energies, Huang–Rhys factors, light, barriers and cross-sections. Cross-sections follow Alkauskas, Yan and Van de Walle (Phys. Rev. B 90, 075202), on each method's anharmonic curves. All take HSE06's electron–phonon coupling with the bands within 26 meV of the edge, uncorrected for the cell's charge, and a point charge's Sommerfeld factor at HSE06's harmonic mean mass. That analysis is by our own code. There is no spin–orbit coupling, dispersion term, vibrational entropy or narrowing of the gap by vibrations.", "lab_check": {"result": "This kind missed most of the marks that were set before it was compared with measurements. Only its levels passed. The figures are HSE06's, mostly for Si, Ge and GaN, and no gate oxide or silicon nitride was checked.", "levels": "Passed in HSE06 and DD-r²SCAN, and missed in the other two. 55 of 57 were found, and missed by 0.13 eV on average (10% of the gap), and by up to 0.67. DD-r²SCAN's missed by 0.13, HISS's by 0.18 and r²SCAN's by 0.28. Differences within a host missed by 0.14 eV, which is 90% of their mean size, though those over 0.2 eV had the right sign in 93% of pairs. The only three in oxides (Ga₂O₃ and ZnO) were all about 0.4 eV too shallow (34 to 71% of their depth). HSE06's gaps of GaN and AlN are 8% too narrow, and the other hybrids' 5 to 16% too wide. Oxides' gaps may be further off.", "relaxation_energies": "Missed. 20 were too large by 0.17 eV on average (53% of the measured mean), as an offset and not a factor, and the other hybrids' were larger still. In GaN about 0.07 eV of that comes from how the measured ones are defined. Changes within a host were good to 28%, and those over 0.1 eV had the right sign in 96% of pairs. Ten phonon energies were 37% too low, largely as they leave out the ions beyond the cell.", "light": "Missed. All 16 energies were too low, by 0.45 eV on average (17%; DD-r²SCAN's missed by 12% and HISS's by 11%) and by up to 1.3 in ZnO, though changes over 0.2 eV within a host all had the right sign. Ten widths in GaN were within 11% on average, but their order was unreliable.", "cross_sections": "Missed badly. 30 of 44 got a value. The 16 that release under three times their relaxation energy were off by a median factor of 10, and by up to 10⁵. The other 14 were off by a median factor of about 6,000, and by up to 10¹⁰ or more, nearly all too low, as were all 7 at attractive centres.", "barriers": "Missed. The cross-sections' own had a value for only 11, which missed by 0.02 eV on average, or as much as their size. Of the 16 classical barriers on the curves, 8 were under 0.1 eV, and the rest were 0.12 to 2.3 eV. So a high barrier or a small cross-section here doesn't show that the real capture is slow."}, "known_error": "A random sample, of 69 levels of 25 defects, was repeated in HSE06 in a cell about twice as large, at one k-point. In gaps over 2 eV the levels moved by 0.3% of the gap on average, the relaxation energies by 1.5% of their mean and the barriers by 5% of theirs. In narrower gaps those were 1.3%, 7% and 27%, the last mostly in a few cases. Cross-sections typically moved under twofold, but at worst by over 10⁵ (in Ge). By the later, fuller set of those repeats, about one in nine distances between the minima, and one in seven Huang–Rhys factors, moved by 10% or more. Searching 26 crossings in all coordinates changed their barriers by about 20% of their mean, and lowered 5 by over 0.1 eV. In a small cell, VASP's HSE06 repeated 172 sums of the two relaxation energies to 0.3% of their mean in the wider gaps, and to 0.5% in the narrower. In one more it ended in another electronic state, and was 55% higher. A barrier that rests on an extended curve is rough. Searching 61 defects again, with three times the random moves, found a lower state at 7 of their 183 stable charges (4%).", "definitions": "Q is the mass-weighted distance along the straight line from the higher charge's minimum (x = 0) to the lower's (x = 1). A charge's relaxation energy is its energy at the other's structure above its own minimum. Its phonon energy is from the cell's curvature along Q about that minimum, and its Huang–Rhys factor counts the phonons in its relaxation. A barrier on the curves is the least classical energy at which the two states meet, with the carrier at its band's edge. Tunnelling or a crossing off the line can make a real activation energy far lower, and a repulsive centre's field adds to it. Marcus's is (released − λ)²/4λ, for the mean relaxation energy λ, where the two are within twofold. A capture is inverted if it releases more than the final charge's relaxation energy. Light's energies are vertical ones, between the level and that band's edge. They're given where they lie in the gap and both charges keep the carrier on the defect, and don't show that it glows. A width is at half height, for a Gaussian. It takes one vibration along the line for all those in the cell, and so is narrower than they would give wherever soft and stiff ones both take part. A cross-section is for direct capture by many phonons alone, into one final structure, and is the coefficient over √(3kT/m), with the density-of-states mass. It leaves out capture through excited or hydrogen-like states, other vibrations, Auger capture and light, so a real one can be far larger. The carrier is taken to be in its band, though many oxides trap holes by themselves. A host's atom between the sites, with an empty site beside it, has sometimes just swung aside by about 1 Å, with its bonds whole. A small v is a vacancy.", "notes_with_values_in_HSE06_unless_they_name_another_method": ["Some of these results are doubtful; see the notes after them."], "band_gap_eV": {"HSE06": 3.21, "DD-r²SCAN": 3.69, "HISS": 4.06, "r²SCAN": 2.36}, "level_above_valence_band_eV": {"HSE06": 2.25, "DD-r²SCAN": 2.6, "HISS": 2.29, "r²SCAN": 2.01}, "distance_between_the_minima_u½Å": {"HSE06": 0.93, "DD-r²SCAN": 0.95, "HISS": 0.95, "r²SCAN": 0.93}, "longest_move_of_an_atom_Å": {"HSE06": 0.09, "DD-r²SCAN": 0.09, "HISS": 0.09, "r²SCAN": 0.08}, "part_of_each_relaxation_energy_from_ions_beyond_the_cell_eV": 0.14, "states": [{"charge": 1, "net_spin_μB": 5, "structure_in_HSE06": "One Fe lies on a 4-fold site of Ga, with 4 N at 1.95 to 1.99 Å. One Sn lies on a 4-fold site of Ga, with 4 N at 2.03 to 2.04 Å. Those two atoms are 3.24 Å apart.", "relaxation_energy_eV": {"HSE06": 0.55, "DD-r²SCAN": 0.57, "HISS": 0.63, "r²SCAN": 0.46}, "phonon_energy_meV": {"HSE06": 64, "DD-r²SCAN": 64, "HISS": 69, "r²SCAN": 57}, "Huang_Rhys_factor": {"HSE06": 7.9, "DD-r²SCAN": 8.2, "HISS": 8.6, "r²SCAN": 7.2}}, {"charge": 0, "net_spin_μB": 4, "structure_in_HSE06": "One Fe lies on a 4-fold site of Ga, with 4 N at 2.01 to 2.08 Å. One Sn lies on a 4-fold site of Ga, with 4 N at 2.01 to 2.05 Å. Those two atoms are 3.24 Å apart.", "relaxation_energy_eV": {"HSE06": 0.53, "DD-r²SCAN": 0.54, "HISS": 0.6, "r²SCAN": 0.43}, "phonon_energy_meV": {"HSE06": 60, "DD-r²SCAN": 60, "HISS": 64, "r²SCAN": 53}, "Huang_Rhys_factor": {"HSE06": 7.9, "DD-r²SCAN": 8.2, "HISS": 8.7, "r²SCAN": 6.9}}], "electron_capture": {"reaction": "Fe_Ga–Sn_Ga(+1) + e⁻ → Fe_Ga–Sn_Ga(0)", "centre": "attractive", "energy_released_eV": {"HSE06": 0.96, "DD-r²SCAN": 1.09, "HISS": 1.77, "r²SCAN": 0.35}, "barrier_on_the_curves_eV": {"r²SCAN": 0.0}, "Marcus's_barrier_eV": {"HSE06": 0.08, "DD-r²SCAN": 0.13, "HISS": 0.55, "r²SCAN": 0.01}, "emitted_light_eV": {"HSE06": 0.44, "DD-r²SCAN": 0.55, "HISS": 1.17}, "its_width_at_0_K_eV": {"HISS": 0.49}, "absorbed_light_that_frees_the_carrier_eV": {"HSE06": 1.51, "DD-r²SCAN": 1.66, "HISS": 2.4, "r²SCAN": 0.82}, "doubts_on_the_cross_section": "An attractive centre often captures much faster through its hydrogen-like states.", "direct_multiphonon_cross_section_at_300_K_cm²": {"HSE06": 4.8e-16, "DD-r²SCAN": 2e-16, "HISS": 2.8e-19, "r²SCAN": 2.4e-15}, "its_range_among_the_hybrids_in_decades": 3.2, "in_HSE06": {"coupling_eV_per_u½Å": 0.017, "coupling_taken_at": "Fe_Ga–Sn_Ga(0)", "Sommerfeld_factor_at_300_K": 7.4, "coefficient_at_300_K_cm³_per_s": 1.3e-08, "cross_section_cm²": {"150 K": 8.2e-16, "450 K": 4.1e-16}, "its_activation_energy_near_300_K_eV": -0.01}}, "hole_capture": {"reaction": "Fe_Ga–Sn_Ga(0) + h⁺ → Fe_Ga–Sn_Ga(+1)", "centre": "neutral", "energy_released_eV": {"HSE06": 2.25, "DD-r²SCAN": 2.6, "HISS": 2.29, "r²SCAN": 2.01}, "Marcus's_barrier_eV": {"HSE06": 1.36, "DD-r²SCAN": 1.88, "HISS": 1.14, "r²SCAN": 1.37}, "emitted_light_eV": {"HSE06": 1.7, "DD-r²SCAN": 2.03, "HISS": 1.66, "r²SCAN": 1.55}, "its_width_at_0_K_eV": {"HSE06": 0.46, "DD-r²SCAN": 0.47, "HISS": 0.5, "r²SCAN": 0.42}, "absorbed_light_that_frees_the_carrier_eV": {"HSE06": 2.77, "DD-r²SCAN": 3.14, "HISS": 2.89}, "doubts_on_the_cross_section": "In HSE06 the capture releases over three times its relaxation energy, where one vibration gives far too little, and other routes usually take over. The coupling is that of one of several orbitals of nearly the same energy, so the carrier's own may differ.", "direct_multiphonon_cross_section_at_300_K_cm²": {"HSE06": "under 1e-24", "DD-r²SCAN": "under 1e-24", "HISS": 2.1e-24, "r²SCAN": "under 1e-24"}, "in_HSE06": {"coupling_eV_per_u½Å": 0.0028, "coupling_taken_at": "Fe_Ga–Sn_Ga(+1)", "Sommerfeld_factor_at_300_K": 1.0}}, "agreement_between_methods": {"the_level_lies": {"in the gap's upper half": "HSE06, DD-r²SCAN, HISS and r²SCAN"}, "the_lower_barrier_on_the_curves_is": {"the electron's": "HSE06, DD-r²SCAN, HISS and r²SCAN"}, "the_electron's_capture_is": {"inverted": "HSE06, DD-r²SCAN and HISS", "not inverted": "r²SCAN"}, "the_hole's_capture_is": {"inverted": "HSE06, DD-r²SCAN, HISS and r²SCAN"}, "range_of_λ_among_the_hybrids_as_percent_of_its_mean": 14}, "atoms_in_HSE06": {"orbital_that_takes_the_carrier": "By Löwdin's projections at x = 0.5 and one k-point, which can make like atoms differ, it has 89% on Fe1 (mostly d), and 0% on the half of the atoms that is furthest from the defect.", "bonds_and_near_distances_that_change_most_Å_from_+1_to_0": ["N4–Fe1 1.989 → 2.082", "N1–Fe1 1.946 → 2.033", "N2–Fe1 1.959 → 2.037", "N3–Fe1 1.959 → 2.014", "N4–Ga2 1.965 → 1.921", "Ga1–N1 1.948 → 1.905"], "columns": "atom | place at x = 0, in Å from the defect's middle | move to x = 1, in Å | moments at x = 0 and 1, in μB | Bader charges likewise", "nearest_atoms": ["Fe1 | -0.81 0.47 1.32 | -0.04 0.00 0.00 | 4.05 3.54 | 1.61 1.24", "Sn1 | 0.81 -0.47 -1.32 | 0.00 0.00 0.02 | 0.02 0.01 | 2.07 2.07", "N1 | -0.79 0.45 3.27 | 0.01 0.01 0.08 | 0.17 0.06 | -1.66 -1.70", "N2 | -0.78 2.31 0.64 | 0.00 0.08 -0.01 | 0.16 0.06 | -1.67 -1.70", "N3 | -2.39 -0.47 0.64 | -0.06 -0.05 -0.04 | 0.16 0.07 | -1.67 -1.70", "N4 | 0.83 -0.48 0.72 | 0.05 -0.04 -0.01 | 0.14 0.05 | -1.66 -1.67", "N5 | 2.48 0.49 -1.98 | 0.00 0.00 -0.01 | 0.00 0.00 | -1.66 -1.67", "N6 | 0.81 -2.40 -1.98 | 0.00 0.00 -0.01 | 0.00 0.00 | -1.66 -1.67", "N7 | -0.86 0.49 -1.98 | 0.00 0.00 0.00 | 0.00 0.00 | -1.66 -1.66", "Ga1 | 0.81 -0.47 3.89 | -0.01 0.01 0.00 | 0.02 0.01 | 1.69 1.69", "Ga2 | 0.81 -2.35 1.32 | 0.01 0.01 0.00 | 0.01 0.01 | 1.69 1.69"]}, "curves_in_HSE06": {"columns": "x | Q in u½Å | the cell's energy in eV above its own minimum, of Fe_Ga–Sn_Ga(+1) | of Fe_Ga–Sn_Ga(0). Brackets mark a point that the curve leaves out, as one charge's electrons are changing their state there or before it, and a dash one that wasn't obtained.", "points": ["-2.35 | -2.18 | 2.610 | (3.955)", "-1.75 | -1.62 | 1.410 | 2.985", "-1.17 | -1.08 | 0.610 | 1.837", "-0.58 | -0.54 | 0.147 | 0.965", "0.00 | 0.00 | 0.000 | 0.382", "0.25 | 0.23 | 0.026 | 0.213", "0.50 | 0.46 | 0.104 | 0.094", "0.75 | 0.70 | 0.231 | 0.023", "1.00 | 0.93 | 0.405 | 0.000", "1.61 | 1.49 | 1.020 | 0.136", "2.29 | 2.12 | 1.988 | 0.592", "2.99 | 2.77 | 3.287 | 1.390", "3.75 | 3.48 | 4.971 | 2.587"]}, "host_crystal": {"primitive_cell_Å": ["3.1839 0.0000 0.0000", "-1.5920 2.7574 0.0000", "0.0000 0.0000 5.1846"], "supercell_matrix": [[3, -1, 1], [-2, -3, 2], [1, -2, -2]], "nearest_image_Å": 12.6, "means_over_directions_in_r²SCAN": {"optical_permittivity": 5.43, "static_permittivity": 9.95, "mean_longitudinal_optical_phonon_meV": 91}, "masses_of_one_band_and_valley_in_HSE06": {"electron": {"density_of_states": 0.2, "harmonic_mean": 0.2}, "hole": {"density_of_states": 1.4, "harmonic_mean": 0.51}}}, "notes_on_the_results": {"notes_with_values_in_HSE06_unless_they_name_another_method": ["This Fe_Ga–Sn_Ga(0) lies 0.03 eV above the lowest that was found at that charge. The level between the two charges' lowest states is at 2.22 eV from the valence band's edge."]}, "run_times": ["HSE06 relaxation and search for lower electronic states in our DFT code, 3 runs (156 atoms): 29 to 53 s each on one H100.", "HSE06 in our DFT code: both charges' relaxations, the points of both curves, and the searches for lower electronic states (156 atoms): 312 s on one H100.", "HSE06 relaxation of the perfect supercell, and band edges in the primitive cell, in our DFT code (156 atoms): 19 s on one H200.", "HSE06 electron–phonon couplings with the band edges in our DFT code (156 atoms): 176 s on one H100.", "DD-r²SCAN in our DFT code: both charges' relaxations, the points of both curves, and the searches for lower electronic states (156 atoms): 319 s on one H100.", "DD-r²SCAN relaxation of the perfect supercell, and band edges in the primitive cell, in our DFT code (156 atoms): 17 s on one H200.", "HISS in our DFT code: both charges' relaxations, the points of both curves, and the searches for lower electronic states (156 atoms): 502 s on one H100.", "HISS relaxation of the perfect supercell, and band edges in the primitive cell, in our DFT code (156 atoms): 28 s on one H200.", "r²SCAN in our DFT code: both charges' relaxations, the points of both curves, and the searches for lower electronic states (156 atoms): 1,426 s on 32 vCPUs (AMD EPYC 9755).", "r²SCAN relaxation of the perfect supercell, and band edges in the primitive cell, in our DFT code (156 atoms): 12 s on one H200."]}